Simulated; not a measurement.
{"formula": "BaCrO4", "space_group": "Pnma", "property": "effective masses", "method": {"name": "r²SCAN without spin–orbit coupling or phonons, as the bare bands' conductivity masses, averaged over each edge's carriers at 300 K", "program": "The DFT code and BoltzTraP2 26.3.1"}, "notes": ["A carrier's mass is the harmonic mean over directions.", "The distance to the next band is the least at one k-point, among the states within 0.1 eV of the edge.", "Coordinates of k are in the reciprocal axes of the conventional cell.", "The remaining notes are on the crystal's structure and ground state.", "In a chromate or an alkali metal's vanadate, the gap in r²SCAN can be too wide, as four were by 15 to 23% in our tests."], "caution": "Some of these results are doubtful; see the notes after them.", "values": {"electron_mass_mₑ": 9.1, "electron_masses_by_direction_mₑ": {"along a": 6.8, "along b": 9.9, "along c": 12}, "electron_density_of_states_mass_mₑ": 11, "effective_density_of_conduction_states_at_300_K_per_cm3": 9.3e+20, "conduction_bottom_at": "Γ", "distance_to_the_next_conduction_band_eV": 0.0, "hole_mass_mₑ": 5.1, "hole_masses_by_direction_mₑ": {"along b": 2.4, "along c": 7.2, "along a": 25}, "hole_density_of_states_mass_mₑ": 9.7, "effective_density_of_valence_states_at_300_K_per_cm3": 7.5e+20, "valence_top_at": "zone-boundary point k = (0.5, 0, 0.5)", "distance_to_the_next_valence_band_eV": 0.0}, "structure": {"cell": {"a": 9.103, "b": 5.534, "c": 7.336}, "sites": [["Ba", "4c", 0.1836, 0.25, 0.1557], ["Cr", "4c", 0.0579, 0.25, 0.6939], ["O", "4c", 0.1822, 0.25, 0.5333], ["O", "4c", 0.3907, 0.25, 0.8855], ["O", "8d", 0.0816, 0.0092, 0.8222]], "relaxed_in": "r²SCAN", "starting_structure": "a calculated one from the Materials Project"}, "ground_state": {"method": "r²SCAN", "program": "dft", "energy_above_hull_meV_per_atom": 0, "magnetic_order": "none"}, "notes_on_the_results": {"notes": ["Two bands meet at the valence top, to within 5 meV.", "The remaining notes are on the crystal's structure and ground state.", "The crystal's relaxation began in space group P2_12_12_1 with 24 atoms in the primitive cell, and ended within 0.03 Å of the higher symmetry of space group Pnma."], "on_the_method": {"known_error": "We have no test on bands as narrow as its electrons' and holes', whose masses depend strongly on the functional, and whose real carriers often hop as small polarons."}}, "run_times": {"this_property": ["r²SCAN single point with band energies, 5 runs (24 atoms, 24 k-points): from 9 s (bands at 36 k-points) to 48 s (bands at 320 k-points) on 16 vCPUs, summing to 2.7 min.", "r²SCAN single point with band energies (24 atoms, 24 k-points, bands at 2 k-points): 22 s on 4 vCPUs (Intel Xeon).", "BoltzTraP2, band interpolation and Boltzmann transport (24 atoms, 18 bands, 460 irreducible k-points): 7 s on 4 vCPUs (AMD EPYC).", "Together these used 46 vCPU-minutes."]}}